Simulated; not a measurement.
{"formula": "C12H10Li2O6", "space_group": "C2/c", "property": "refractive index and optical absorption", "method": {"name": "r²SCAN+rVV10 by independent particles, moved to HSE06's gap, without excitons, local fields, phonons or spin–orbit coupling", "program": "dft", "known_error": "In our tests on 54 crystals with direct gaps over 1.2 eV, it missed the refractive index measured below the gap by 3% on average, while Abbe numbers were about a quarter too high, and absorption near the edge was often only half the measured."}, "notes": ["Local fields, which are strong in a molecule or a molecular ion, would lower the index most along its bonds, and can halve the birefringence, though they hardly changed a carbonate's.", "The onsets share the error of HSE06's gap. In our tests on 150 semiconductors to which it gave 1 to 4 eV, HSE06 missed the measured gap by 0.3 eV on average, and was up to about 1 eV too narrow in ionic ones.", "The remaining notes are on the crystal's structure and ground state.", "The gap in r²SCAN+rVV10 is typically 20 to 30% too narrow, by our tests."], "structure": {"cell": {"a": 23.39, "b": 6.6, "c": 7.466, "beta": 91.17}, "sites": [["Li", "8f", 0.0316, 0.1888, 0.4018], ["H", "8f", 0.0587, 0.4623, 0.6408], ["H", "8f", 0.0619, 0.2401, 0.7136], ["H", "8f", 0.1423, 0.3242, 0.3298], ["H", "8f", 0.1584, 0.1277, 0.7851], ["H", "8f", 0.2469, 0.3748, 0.3544], ["C", "8f", 0.0813, 0.1859, 0.0398], ["C", "8f", 0.1442, 0.2225, 0.054], ["C", "8f", 0.1692, 0.2952, 0.2161], ["C", "8f", 0.1779, 0.1827, 0.9087], ["C", "8f", 0.2272, 0.3233, 0.2298], ["C", "8f", 0.2374, 0.2143, 0.918], ["O", "8f", 0.0495, 0.2633, 0.1577], ["O", "8f", 0.0638, 0.3217, 0.6049], ["O", "8f", 0.0615, 0.0826, 0.911]], "relaxed_in": "r²SCAN+rVV10", "starting_structure": "a measured one from the Crystallography Open Database"}, "values": {"refractive_index_at_long_wavelengths": 1.8, "electronic_permittivity": 3.24, "refractive_index_at_589_nm": 1.89, "refractive_index_at_589_nm_by_polarisation": {"along b": 1.58, "at 23° from c": 1.85, "at 22° from a": 2.2}, "birefringence_at_long_wavelengths": 0.49, "birefringence_at_589_nm": 0.62, "abbe_number": 10, "onset_of_direct_absorption_at_1_per_μm_eV": 3.14, "onset_above_band_gap_eV": 0.0, "onset_of_direct_absorption_at_10_per_μm_eV": 3.53, "direct_absorption_at_589_nm_per_μm": 0, "efficiency_of_an_ideal_solar_cell_0.5_μm_thick_by_direct_absorption_percent": 3.0}, "ground_state": {"method": "r²SCAN+rVV10", "program": "dft", "energy_above_hull_meV_per_atom": 117, "magnetic_order": "none"}, "notes_on_the_results": {"notes": ["Every transition is moved up by 0.62 eV, which makes the least direct gap 3.14 eV, as in HSE06. That is also its band gap.", "The transition across r²SCAN+rVV10's least direct gap, at Γ, is weak: its Kane energy 2|p|²/m is 0.76 eV, as a mean over polarisations. The first transition at that point whose mean Kane energy is 1 eV or more lies 0.95 eV higher.", "Some polarisation reaches 1 per μm at 3.14 eV, and at 3.63 eV all of them do, a spread of 0.49 eV. The first polarisation lies at 19° from c and the last at 37° from a, 73° apart.", "Up to 10 eV, the mean ε₂, smoothed, has 6 peaks, of which the lowest in energy and the most prominent are 2.2 at 3.7 eV, 7.5 at 4.5 eV, 2.1 at 5.3 eV and 1.8 at 7.7 eV.", "Sunlight (AM1.5G) offers 1.2 mA/cm² above the band gap of 3.14 eV, of which a film 500 nm thick on a mirror, with no reflection at its front, absorbs 1.2. With only the radiative loss of a perfect absorber with that gap, a film's efficiency would be 3.0%."]}, "run_times": {"this_property": ["HSE06 single point with band energies (60 atoms, 25 k-points, bands at 5 k-points): 34 s on 32 vCPUs (AMD EPYC).", "r²SCAN+rVV10 single point with independent-particle optics, 2 runs (60 atoms, 36 k-points): 27 s (1 k-point for the optics, 83 empty bands) and 16 min (142 empty bands) on 16 vCPUs (AMD EPYC).", "Together these used 4.6 vCPU-hours."]}}